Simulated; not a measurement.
{"film": "amorphous In–Mg oxide (In:Mg = 5:1)", "defect": "a proton", "series": "Protons in whole cells of amorphous oxides, from film to film", "method": "Plane-wave PAW DFT in our DFT code, at the one k-point (¼, ¼, ¼) and at the film's own fixed lattice. r²SCAN found the structures, with the middle of a smooth cutoff at 330 eV in the searches and then at 540 eV. HSE06, DD-PBE0 and HISS are single points at those structures, at 510 eV. DD-PBE0 has 1/ε∞ = 0.254 of exact exchange, by the film's calculated ε∞, and HISS is a double range-separated hybrid. An even number of electrons was relaxed without spin, and then tested for a lower magnetic state in r²SCAN, but not in the hybrids. \"HSE06, relaxed\" has each structure converged again in HSE06. The search alone was at the k-point (½, ½, ½). A site is named by the metals about its O in the perfect film. The proton was relaxed from three starts on every O, and from more on the lower ones, with no anneal of the film. The hydride was relaxed in holes throughout the cell, and again about the lowest. A minimum or a hop wasn't kept if its atoms that move over 0.5 Å are 20 or more, and form a chain across the cell, and so join their own images. A glass can relax for good when it's disturbed. So at low or limiting minima the defect was undone and the film relaxed, and any gain of over 0.05 eV was added back there, and at each minimum that is nearer to that film than to the first. That test can miss a gain, so a low site may still owe some of its depth to one. It can also find a gain that a form hadn't taken, which puts that form too high. At −1, H was also searched throughout the cell as a hydroxyl beside two electrons that metals trap, mostly by drawing two metals together as the O between them made way, or by making room for a lone pair on any Sn, Sb or Ge. That search was at (¼, ¼, ¼), and passed over any form whose undoing left the glass itself lower. Each such form has its own correction for images. It had no hops, so how fast it arises is unknown. Hops between those minima were then tried in rounds, the likeliest to carry the flow first, by nudged elastic bands or from guessed saddles, and each saddle was converged and relaxed down both sides. It gets the lesser of their gains, and lies no lower than either. A converged elastic band also joins its own ends, at its top, and a low one that failed to was run longer, with twice the images. A band can step over a narrow saddle or a gain, or pass through a minimum or a hop that spans the cell, and so may join its ends too low. The search paired only minima whose O lie within 3.5 Å in the perfect film, and tried at most two hops between two O. But the film can shift two O together, so a last stage also allowed pairs whose O lie further apart, and any hop that was guessed to be low. It tried those that were likely to lower the way across, in up to six rounds. The long-range barrier is the top of the lowest way that was found from a site to its own periodic image, over the cell's lowest site, without the zero-point energy. The diffusivity D is that of one defect in equilibrium on the whole periodic network, as the mean of three axes. The search aims at the lowest way in any direction, so D is often that of one channel, which repeats from cell to cell. Rates are from harmonic transition-state theory with quantum modes and no thermal expansion, times Skodje and Truhlar's tunnelling factor for a parabolic barrier. A prefactor is one saddle's rate divided by exp(−barrier/kT), so it includes the zero-point energy, which the barrier leaves out. Every method's rate has r²SCAN's prefactor, in which any other mode within 15 cm⁻¹ of zero counts as 15. The modes are the whole cell's, at the search's settings. A site's share of the time includes its vibrations' free energy, and a rate from the lowest site counts only for that site's share. Only the sites and saddles that matter most were converged at 540 eV, and have their own hybrids and modes. The rest keep the search's energies, moved as those moved on average, though a hybrid can reorder them by a few tenths of an eV. A step's free energy is never taken as lower than that of either end. Where unconverged minima more than halved D in that way, the weightiest were converged too. A missed hop would make D too low, and a missed deeper site too high. A real film also has rarer and deeper sites than one cell, and other defects that trap, so fewer defects should move more slowly there. A formation energy has the Fermi level at the same method's conduction edge, with the atoms at rest, counts O from ½O₂ and H from ½H₂, and has Kumagai and Oba's correction for a charge's images, as the mean over the cell's converged structures at that charge. The level is the Fermi level at which the lowest forms that were found at the two charges tie, wherever they lie in the cell. It's counted from that edge, so one in the gap is negative. D at the edge is for the Fermi level at the conduction edge, if the proton freely becomes the cell's lowest hydride or, where that was searched, its lowest hydroxyl beside two trapped electrons, which are assumed not to move. It counts H's own three modes in each. A hydride can in fact hop, which may raise it by several decades where the (+1/−1) level is in the gap, while a lower form at −1 would lower it. A metal counts as bonded to O and to H within 2.65 and 2.45 Å for In and 2.65 and 2.45 Å for Mg. A bond to O is broken or made if it passes that by 0.15 Å on both sides.", "film's_making": "The film is modelled by 6 cubic and periodic cells of 145 atoms, with no surface and no hydrogen of their own. They're fully oxidised (In at +3, Mg at +2), so no cation dopes them, and they have no carriers. A learned potential cooled each from a melt, at 30 K/ps from 1,900 to 700 K, at no pressure. Its cations began mixed at random, and cells so small can't show whether they would separate. 2 more of this film's cells were dropped for beginning to crystallise. r²SCAN relaxed the cells to zero pressure, though a cube keeps a shear stress, mostly of 1 to 2 GPa, and aged them: it put a vacancy (neutral, and +2) or a proton at each O, or a hydride beside each metal atom, relaxed, undid that and relaxed again, and kept forms that were over 0.04 eV lower with no O–O or metal–metal bond. A wider search can still find lower ones. A sputtered or ALD film isn't made so, and its structure may differ.", "known_errors": "The following tests are of the same methods in amorphous In–Ga–Zn oxides, and not in this film. In six cells of different compositions, r²SCAN's search went on with more starts at every O and about 70% more hops, but within its limits on which minima it pairs. That moved the barrier by at most 0.04 eV (3%), and D at 300 °C by at most 0.4 of a decade. An anneal by a learned potential, of 32 ps at up to 900 K, then led to a deeper site in two, by 0.12 and 0.18 eV (9 and 15% of the barrier, and about a decade in D), or in all six, by up to 0.5, if changes that span the cell count. In 14 cells the lowest site and the two weightiest saddles were converged again in a cell eight times as large, in r²SCAN at the lower cutoff and with no new search. The heights of 27 saddles moved by 0.12 eV (root mean square; 9% of the mean barrier), and by up to 0.3, while 1 didn't converge. None of those cells was of lowered density. Some of a site's depth in a hybrid may be a gain of the film's that r²SCAN lacks. The remaining tests were of single hops in such films. At the full cutoff and with opposite finite differences, 12 hops' r²SCAN prefactors moved by 0.08 of a decade (root mean square; 20%), but the harmonic approximation itself wasn't tested. At the same structures, 31 r²SCAN barriers differed in VASP by 0.05 eV (root mean square; 6%). Against the RPA at the same structures, 36 barriers of defects with H were on average 12% lower in r²SCAN, and 7 to 8% in HSE06 and DD-PBE0, while HISS's scattered by 12%. For 24 of bare vacancies, the root mean square difference was 5% in HSE06 and DD-PBE0, 10% in r²SCAN and 14% in HISS.", "lab_check": "Nothing that this method gives for defects in this film has been checked against measurements. Against six measured amorphous oxides with Sn or Mg, HSE06's gaps were on average 31% too narrow, and HISS's and DD-PBE0's 12 and 15% off (root mean squares). What follows is of the same method in oxides of In, Ga and Zn alone. For H⁺ in crystalline In₂O₃, HSE06's diffusivity at 450 °C was 6 times the measured one, within our bar of 30 times, but its activation energy was 44% (0.21 eV) too high, which misses our bar of 25%. In amorphous InGaZnO₄, HSE06's diffusivity (a geometric mean of eight cells) was off from four measured ones by a factor of 12 (from the logarithms' root mean square), within the bar of 30, being about 12 times too low at 100 °C and 19 times too high at 400. Its activation energy was 54% (0.44 eV) over the slope through those four, which misses the bar of 25%, and the other methods' were 46 to 68% over. The search was widened after the first comparison, in which HSE06 had a factor of 14 and 61%. The four are from one study, by way of a later paper's figure, of films rich in H whose ratio we took to be 1:1:1, and don't lie on one line: deuterium's slope up to 200 °C is 0.89 eV, and H's from 300 °C is 1.29. In crystalline ZnO, where we set no bar as measured slopes disagree, HSE06's diffusivity at 300 °C was about 85 times two measured ones, which traps may lower. Models of films' anneals and transistors' drift that were built on like calculations have missed their tests against measurements.", "cell": {"name": "cell 2", "atoms": "In50 Mg10 O85", "side_Å": 12.37, "film's_density_g/cm³": 6.47, "defects_per_cm³": "5e+20"}, "search": "387 relaxations and 362 tried hops (2 of them in the last stage) gave 277 minima and 283 saddles that were kept. Of those, 5 sites and 12 tops were converged at 540 eV and kept, which in r²SCAN at 300 °C have 99% of the defect's time and 70% of the resistance. The main ones are given.", "lowest_sites": [{"site": "O 133 (In2Mg)", "hydrogen": [{"nearest_O_Å": 0.995, "next_O_Å": 1.79, "between_those_O_Å": 2.79, "nearest_O's_metals": "Mg at 2.17 Å (5 O), In at 2.24 Å (5 O), In at 2.25 Å (6 O)", "Bader_charge_e": 0.61}], "film's_change": {"furthest_move": "O by 0.98 Å", "move_over_0.5_Å": "2 O and 1 In", "bonds_broken": "3 In–O", "bonds_made": "2 In–O"}, "over_the_lowest_eV": {"r²SCAN": 0.0, "HSE06": 0.0, "DD-PBE0": 0.0, "HISS": 0.0, "HSE06, relaxed": 0.0}, "share_of_the_defect's_time_in_r²SCAN": {"100 °C": "98%", "400 °C": "81%"}}, {"site": "O 78 (InMg3)", "hydrogen": [{"nearest_O_Å": 0.977, "next_O_Å": 1.79, "between_those_O_Å": 2.7, "nearest_O's_metals": "Mg at 2.10 Å (6 O), Mg at 2.10 Å (5 O), In at 2.21 Å (6 O)", "Bader_charge_e": 0.59}], "film's_change": {"furthest_move": "Mg by 1.18 Å", "move_over_0.5_Å": "1 Mg", "bonds_broken": "1 Mg–O", "bonds_made": "1 Mg–O"}, "over_the_lowest_eV": {"r²SCAN": 0.14, "HSE06": 0.14, "DD-PBE0": 0.14, "HISS": 0.11, "HSE06, relaxed": 0.15}, "share_of_the_defect's_time_in_r²SCAN": {"100 °C": "1%", "400 °C": "6%"}}], "lowest_way_across_in_r²SCAN": {"steps": 30, "sites": "O 114 (In3), O 106 (In3Mg), O 132 (In3Mg), O 110 (InMg3), O 67 (In3Mg), O 76 (In3Mg), O 109 (In4), O 112 (In3Mg), O 64 (In3Mg), O 103 (In4), O 135 (In2Mg), O 102 (In4), O 114 (In3)"}, "limiting_steps": [{"step": "the proton turns on its O", "top": "a saddle", "sites": ["In3"], "H_moves_Å": 2.31, "film's_change": {"furthest_move": "O by 0.44 Å", "bonds_made": "1 In–O"}, "hydrogen": [{"nearest_O_Å": 0.965, "next_O_Å": 2.23, "between_those_O_Å": 2.83, "nearest_O's_metals": "In at 2.13 Å (5 O), In at 2.14 Å (5 O)", "Bader_charge_e": 0.56}], "atoms_within_3.5_Å_of_the_moving_H_xyz": "H 0.00 0.00 0.00; O -0.34 -0.47 -0.77; O 1.16 1.88 -0.31; In -1.07 2.03 0.25; O 0.06 1.37 1.96; In 0.50 -2.37 -0.26; O 1.88 -1.25 0.98; In 2.16 0.89 1.31; In -2.17 -0.16 -1.83; O -1.24 1.78 -1.94; In 0.96 1.64 -2.38; O -1.26 -2.72 0.80; O -2.84 1.08 0.88", "imaginary_wavenumber_cm⁻¹": 446, "over_the_lowest_site_eV": {"r²SCAN": 1.5, "HSE06": 1.51, "DD-PBE0": 1.5, "HISS": 1.51, "HSE06, relaxed": 1.51}, "prefactor_from_r²SCAN's_lowest_site_THz": {"100 °C": 23.0, "200 °C": 23.0, "300 °C": 23.0, "400 °C": 24.0}, "share_of_the_network's_resistance_in_r²SCAN": {"100 °C": "46%", "400 °C": "30%"}, "sets_the_barrier_in": ["r²SCAN", "HSE06", "DD-PBE0", "HISS", "HSE06, relaxed"]}, {"step": "the proton moves to another O", "top": "a saddle", "sites": ["In4", "In3"], "H_moves_Å": 3.14, "film's_change": {"furthest_move": "O by 0.50 Å", "bonds_broken": "1 In–O", "bonds_made": "2 In–O"}, "hydrogen": [{"nearest_O_Å": 1.244, "next_O_Å": 1.25, "between_those_O_Å": 2.46, "nearest_O's_metals": "In at 2.20 Å (6 O), In at 2.21 Å (6 O), In at 2.21 Å (5 O)", "Bader_charge_e": 0.58}], "atoms_within_3.5_Å_of_the_moving_H_xyz": "H 0.00 0.00 0.00; O 0.88 0.87 -0.07; O -0.64 -0.99 0.43; In 1.77 -1.13 0.26; In -1.57 0.54 1.61; O -2.17 1.47 -0.27; O 1.47 -0.57 2.21; O 1.58 -1.32 -1.85; In 1.58 1.84 1.78; In -1.53 1.48 -2.40; In 1.87 2.25 -1.50; O 0.58 1.38 -2.93; O -0.36 2.10 2.60; In -0.80 -3.27 0.56", "imaginary_wavenumber_cm⁻¹": 1303, "over_the_lowest_site_eV": {"r²SCAN": 1.58, "HSE06": 1.61, "DD-PBE0": 1.62, "HISS": 1.68, "HSE06, relaxed": 1.61}, "prefactor_from_r²SCAN's_lowest_site_THz": {"100 °C": 690.0, "200 °C": 180.0, "300 °C": 87.0, "400 °C": 56.0}, "share_of_the_network's_resistance_in_r²SCAN": {"100 °C": "9%", "400 °C": "9%"}}, {"step": "the proton moves to another O, with its O–H bond whole at the top", "top": "a saddle", "sites": ["In4", "In3Mg"], "H_moves_Å": 2.81, "film's_change": {"furthest_move": "In by 0.55 Å", "move_over_0.5_Å": "1 In", "bonds_broken": "1 In–O", "bonds_made": "1 In–O"}, "hydrogen": [{"nearest_O_Å": 0.966, "next_O_Å": 2.2, "between_those_O_Å": 2.81, "nearest_O's_metals": "Mg at 2.13 Å (6 O), In at 2.25 Å (6 O), In at 2.28 Å (6 O), In at 2.32 Å (6 O)", "Bader_charge_e": 0.56}], "atoms_within_3.5_Å_of_the_moving_H_xyz": "H 0.00 0.00 0.00; O 0.75 -0.48 0.38; O -1.07 1.50 1.20; In 1.08 1.78 0.81; In -0.02 -2.12 -0.95; O 0.33 -0.32 -2.37; O 0.42 2.19 -1.25; O -1.94 -1.67 -0.12; In -2.58 0.30 0.45; Mg 0.91 -1.16 2.39; In 2.96 -0.93 0.01; In -1.07 1.35 -2.60; O -1.07 -0.77 2.85; O 1.34 0.97 2.72; In 2.04 1.08 -2.25; O 2.96 1.34 -0.10; O -2.82 0.78 -1.57; O 0.32 -2.94 1.60; O 2.07 -2.63 -0.87; Mg -0.65 1.24 3.19", "imaginary_wavenumber_cm⁻¹": 352, "over_the_lowest_site_eV": {"r²SCAN": 1.6, "HSE06": 1.65, "DD-PBE0": 1.64, "HISS": 1.67, "HSE06, relaxed": 1.65}, "prefactor_from_r²SCAN's_lowest_site_THz": {"100 °C": 13.0, "200 °C": 13.0, "300 °C": 13.0, "400 °C": 13.0}, "share_of_the_network's_resistance_in_r²SCAN": {"100 °C": "2%", "400 °C": "7%"}}], "long-range_barrier_eV": {"r²SCAN": 1.5, "HSE06": 1.5, "DD-PBE0": 1.5, "HISS": 1.51, "HSE06, relaxed": 1.51}, "its_range_across_methods": {"eV": 0.01, "percent_of_their_mean": 1}, "that_barrier_plus_the_lowest_site's_formation_energy_eV": {"r²SCAN": -0.13, "HSE06": -0.04, "DD-PBE0": 0.28, "HISS": 0.32, "HSE06, relaxed": -0.01}, "level_(+1/−1)_between_the_lowest_forms,_with_H⁻_alone_at_−1,_from_the_conduction_edge_eV": {"r²SCAN": 1.32, "HSE06": 1.24, "DD-PBE0": 0.92, "HISS": 0.88, "HSE06, relaxed": 1.21}, "that_level_with_the_lower_of_H⁻_and_a_hydroxyl_beside_two_trapped_electrons_eV": {"r²SCAN": 1.04, "HSE06": 0.8, "DD-PBE0": 0.49, "HISS": 0.38, "HSE06, relaxed": 0.76}, "methods_agree_on_that_one's_sign": true, "note_on_it": "In r²SCAN it rests on a shallow trap, whose electrons the band may take in a larger cell.", "diffusivity": {"100 °C": {"log10_of_D_in_cm²/s": {"r²SCAN": -20.8, "HSE06": -20.9, "DD-PBE0": -20.9, "HISS": -21.1, "HSE06, relaxed": -20.9}, "range_in_decades": 0.3, "log10_of_D_at_the_edge": "the same", "proton's_over_deuteron's_in_r²SCAN": 1.7}, "200 °C": {"log10_of_D_in_cm²/s": {"r²SCAN": -16.6, "HSE06": -16.7, "DD-PBE0": -16.6, "HISS": -16.8, "HSE06, relaxed": -16.7}, "range_in_decades": 0.2, "log10_of_D_at_the_edge": "the same", "proton's_over_deuteron's_in_r²SCAN": 1.5}, "300 °C": {"log10_of_D_in_cm²/s": {"r²SCAN": -13.9, "HSE06": -13.9, "DD-PBE0": -13.9, "HISS": -14.1, "HSE06, relaxed": -13.9}, "range_in_decades": 0.2, "log10_of_D_at_the_edge": "the same", "proton's_over_deuteron's_in_r²SCAN": 1.5}, "400 °C": {"log10_of_D_in_cm²/s": {"r²SCAN": -11.9, "HSE06": -12.0, "DD-PBE0": -12.0, "HISS": -12.1, "HSE06, relaxed": -12.0}, "range_in_decades": 0.2, "log10_of_D_at_the_edge": "the same", "proton's_over_deuteron's_in_r²SCAN": 1.4}}, "Arrhenius_fit_of_D": {"activation_energy_eV": {"r²SCAN": 1.48, "HSE06": 1.48, "DD-PBE0": 1.48, "HISS": 1.49, "HSE06, relaxed": 1.49}, "log10_of_D0_in_cm²/s": {"r²SCAN": -0.9, "HSE06": -0.9, "DD-PBE0": -0.9, "HISS": -1.0, "HSE06, relaxed": -0.8}}, "notes": ["The defect was undone at 74 minima of charge +1, and the film gained under 0.05 eV at each."], "run_times": ["rough r²SCAN relaxations of a search, in our DFT code, 80 runs (145 atoms): 26 to 240 s each on 4 vCPUs (AMD EPYC, Intel Xeon).", "rough r²SCAN searches for saddles, from guesses or nudged elastic bands, with their descents, in our DFT code, 359 runs (146 atoms): 85 to 4,119 s each on 4 vCPUs (AMD EPYC, Intel Xeon).", "r²SCAN relaxation and single point, in our DFT code, 5 runs (146 atoms): 186 to 395 s each on 8 vCPUs (AMD EPYC, Intel Xeon).", "single points in HSE06, DD-PBE0, HISS, with the search for lower states, in our DFT code, 17 runs (146 atoms): 35 to 57 s each on one H100.", "HSE06 relaxation and single point, in our DFT code, 5 runs (146 atoms): 22 to 32 s each on one H100.", "the whole cell's rough r²SCAN force constants, by finite differences, in our DFT code, 17 runs (146 atoms): 105 to 177 s each on one H100.", "r²SCAN saddle search and single point, in our DFT code, 12 runs (146 atoms): 176 to 683 s each on 8 vCPUs (AMD EPYC, Intel Xeon).", "HSE06 saddle search and single point, in our DFT code, 12 runs (146 atoms): 26 to 44 s each on one H100.", "the molecule H₂ in each method, in our DFT code (2 atoms): 42 s on one H200."]}